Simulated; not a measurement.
{"formula": "Cs2Rb2IrO4", "space_group": "C2/m", "property": "magnetic ground state among collinear orders", "method": {"name": "r²SCAN", "program": "dft", "known_error": "On insulators without a U in our tests, it told rightly whether a magnet has a net moment or is an antiferromagnet in 124 of 135, missed measured ordered moments by 0.4 μB on average, and gave an order to 9 of 22 that really have none. Its competing phases and elements may have used any of our builds. Put on one zero, their energies agreed within 0.13 meV per atom in nine of ten, but about one magnetic run in fifty ended in another state."}, "notes": ["The moments are spins alone, and a site's is that within a sphere whose radius is about 0.4 of its atom's shortest bond. That holds only a third to three quarters of a 4d or 5d ion's spin.", "The values with spin–orbit coupling rest on a further run, with no atom moved and the spins started along c. All the others leave it out.", "The magnetic orders were compared without spin–orbit coupling, which is strong on Ir, and can change which is lowest."], "caution": "Some of these results are doubtful; see the notes after them.", "structure": {"cell": {"a": 9.795, "b": 6.604, "c": 6.715, "beta": 105.26}, "sites": [["Cs", "4i", 0.1925, 0, 0.5901], ["Rb", "4i", 0.3748, 0, 0.1304], ["Ir", "2a", 0, 0, 0], ["O", "8j", 0.1014, 0.205, 0.1825]], "relaxed_in": "r²SCAN", "starting_structure": "a calculated one from the Open Quantum Materials Database"}, "values": {"magnetic_order": "antiferromagnetic", "kind_of_order_is_decided_in_this_method": true, "net_moment_μB_per_formula_unit": 0.0, "site_moments_μB": {"Ir": [1.17, -1.17], "O": [0.27, -0.27]}, "with_spin_orbit": {"sizes_of_spin_moments_μB": {"Ir": 1.12, "O": 0.26}}, "without_it_on_the_same_k_points": {"sizes_of_spin_moments_μB": {"Ir": 1.17, "O": 0.27}}, "list_of_orders": [{"order": "the ground state's order (spins opposed in all of the Ir–Ir pairs at 5.91 Å and none at 6.72 Å)", "energy_meV_per_magnetic_atom": -3.0}, {"order": "spins opposed in half of the Ir–Ir pairs at 5.91 Å and none at 6.72 Å", "energy_meV_per_magnetic_atom": -2.9}, {"order": "spins opposed in half of the Ir–Ir pairs at 5.91 Å and all at 6.72 Å", "energy_meV_per_magnetic_atom": -2.5}, {"order": "spins opposed in all of the Ir–Ir pairs at 5.91 Å and all at 6.72 Å", "energy_meV_per_magnetic_atom": -1.3}, {"order": "parallel spins", "energy_meV_per_magnetic_atom": 0}]}, "ground_state": {"method": "r²SCAN", "program": "dft", "energy_above_hull_meV_per_atom": 8}, "notes_on_the_results": {"notes": ["By their coarse meshes of k-points, the list's energies can be several meV off.", "The crystal lies 8 meV per atom above another structure of this formula, one from OQMD in space group C2/m too but with its atoms arranged differently.", "Spins are opposed in all of the Ir–Ir pairs at 5.91 Å and in none at 6.60 Å. The spins form alternating (100) layers, 4.7 Å apart.", "This is the lowest state found from seven collinear starts. The list's distances and energies, per Ir, are from rougher runs with fewer k-points, on the structure relaxed from parallel spins. With the full k-points, and relaxed only where that promised a gain, this state lies 3.0 meV per Ir below parallel spins. Relaxing this order promised next to no gain, so its structure is the one to which the parallel start relaxed. The list leaves out further states, from −1.2 up.", "Without a U, the gap in r²SCAN of a compound with moments on an open d shell can be several times too narrow."]}}